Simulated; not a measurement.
{"formula": "Fr2NaPuI6", "space_group": "Fm-3m", "property": "orbital make-up of the electronic states", "method": {"name": "r²SCAN+U (U = 1 eV on Pu), with Löwdin's projections of the states", "program": "dft", "known_error": "We haven't tested it with a U on an f shell, and without a U another choice of orbitals often changes a share by 10 to 60% of itself, and typically moves a centre by 0.1 eV, or by 0.3 for an early metal's d and 0.7 for a metal's p."}, "notes": ["The DFT code projects the states on free atoms' orbitals, made orthogonal by Löwdin's method, and our own script averages over energy, so counts and shares are approximate.", "A shell's centre is the mean energy of the middle 80% of its filled states, over all its element's atoms, and its marks are the means around their 10% and 90% points. Its count includes its share of the bonds, so a formally empty shell has one too.", "Energies are from the valence-band top, and states are counted down to −12 eV, or −17 for Pu 6d and I 5p. A shell may have gaps between its marks, so its centre is a mean and needn't be a level. Weight in a distant band can pull a mark far out, and the centre too.", "The U lowers the filled states of the shell that it acts on and raises the empty ones, so these figures depend on its size.", "In reality the 5f states of Pu are much changed by spin–orbit coupling and by correlation, which are left out, so their figures are only a rough guide.", "The shares of the highest filled and the lowest empty state are means over any states that are degenerate with them. Those within 0.3 eV can differ, since a flatter band nearby can outweigh that state.", "The rest of the states lies in shells that aren't named, such as most elements' outer s, or in no orbital, as between the atoms. Most metals' empty p shells aren't projected on, so their neighbours' counts and shares take in part of that weight.", "The d shell of Pu is wide enough to take in part of the neighbours' states, so its weight in the filled states can be too high.", "These states are calculated without spin–orbit coupling, which would split I 5p.", "The remaining notes are on the crystal's structure and ground state.", "Nearly all the compounds of Fr from which the hull is built are copies of like elements' compounds, so a missing competing phase is likelier than usual.", "With spin–orbit coupling a gap in r²SCAN+U is usually too narrow, so it needn't be nearer the real one than the gap without.", "r²SCAN+U can choose the wrong magnetic order, or give one to a crystal that really has none."], "caution": "The crystal's structure or ground state is in some doubt; see the notes after the results.", "structure": {"cell": {"a": 12.43}, "sites": [["Fr", "8c", 0.25, 0.25, 0.25], ["Na", "4a", 0, 0, 0], ["Pu", "4b", 0.5, 0.5, 0.5], ["I", "24e", 0.2516, 0, 0]], "relaxed_in": "r²SCAN+U (U = 1 eV on Pu)", "starting_structure": "a guess, made by putting other elements into another crystal's structure, with its cell estimated from like compounds, by learned potentials and a fit to DFT's volumes"}, "values": {"filled_shells": {"Pu 6d": {"electrons_per_atom": 2.1, "centre_eV": null, "lower_mark_eV": null, "upper_mark_eV": -1.4}, "Pu 5f": {"electrons_per_atom": 5.3, "centre_eV": -0.7, "lower_mark_eV": -1.6, "upper_mark_eV": -0.1}, "I 5p": {"electrons_per_atom": 5.5, "centre_eV": -1.3, "lower_mark_eV": -2.3, "upper_mark_eV": -0.5}}, "shares_within_0.3_eV_of_the_valence_band_top_percent": {"Pu 5f": 58, "I 5p": 40, "the rest": 1}, "shares_within_0.3_eV_of_the_conduction_band_bottom_percent": {"Pu 5f": 91, "I 5p": 8, "the rest": 1}, "shares_of_the_highest_filled_state_percent": {"I 5p": 76, "Pu 5f": 23, "the rest": 1}, "shares_of_the_lowest_empty_state_percent": {"Pu 5f": 94, "I 5p": 5, "the rest": 1}, "other_spins_edge_below_the_valence_band_top_eV": 0.25, "other_spins_edge_above_the_conduction_band_bottom_eV": 1.76, "top_and_bottom_have_opposite_spins": false}, "ground_state": {"method": "r²SCAN+U", "program": "dft", "energy_above_hull_meV_per_atom": 0, "magnetic_order": "ferromagnetic", "kind_of_order_is_decided_in_this_method": false}, "notes_on_the_results": {"notes": ["Part of Pu 6d lies far down, among the s bands, which pull its lower mark down to −11.5 eV, and can pull its centre too, which comes out at −3.37 eV, so neither is given as a value.", "The remaining notes are on the crystal's structure and ground state.", "The ground state's moments on plutonium are the spins alone, without the orbital moments that spin–orbit coupling brings. The real moments on plutonium, and their order, may be quite different, or they may vanish.", "The magnetic order is undecided, since the lowest states are too close to rank with confidence. The spins lie 8.8 Å or more apart and hardly couple, so they would be paramagnetic at all but the lowest temperatures.", "The gap depends on the order: in r²SCAN+U and on the same k-points, another state, with opposed spins and no net moment, has a gap that is 0.11 eV wider.", "The electrons with a U may settle in several states, and this is the lowest that a search found in this cell."]}, "run_times": {"this_property": ["r²SCAN+U single point with density of states (10 atoms, 4×4×4 k-mesh, 9×9×9 k-mesh for the density of states, spin-polarised): 87 s on 16 vCPUs (Intel Xeon)."]}}